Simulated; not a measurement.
{"material": "Sc₂Pt on 6H-SiC(0001)", "family": "contacts to silicon carbide", "design": {"semiconductor": "6H-SiC", "face": "(0001)", "contact": "Sc2Pt"}, "name": "Sc₂Pt on 6H-SiC(0001)", "semiconductor": "6H-SiC", "semiconductor_face": "(0001)", "contact": "Sc2Pt", "contact_structure": "relaxed from COD 2106085", "contact_space_group": "Pnma", "spin": "none, so any magnetic order is left out", "terminating_element": null, "segregated_element": null, "method": "Periodic cells of alternating semiconductor and contact, each with two interfaces and its own orientation of the contact, which takes the strain. The learned potential PET-MAD chose each cell's endings and arrangement. Our DFT code then relaxed all but the semiconductor's middle in r²SCAN (PAW, 480 eV). A barrier joins r²SCAN's Fermi level to the bulk's HSE06 band edges through the electrostatic potential in that middle, with spin–orbit coupling in the valence edge. It is the named face's, and the interface energy is the mean of that face's and the opposite one's. The interface energy is against the bulk semiconductor and the strained contact, whose strain energy is the learned potential's, at the chemical potentials given, which are in the middle of any range that is left free, and against the pure element for any added atoms. That with no reservoir has each cell at the potentials that favour it least, of those that the two crystals allow. A relaxation has settled once its forces are under 0.12 eV/Å and the next step promises under 0.03 eV, or once they are under 0.35 eV/Å and two steps have gained under 0.03 eV.", "check_against_measurements": {"summary": "This method failed its comparison with measurements on such contacts. Against 8 published barriers of cleanly laid or reacted contacts on bare 6H-SiC, it was 0.39 eV off (root mean square), and 0.18 eV too high on average. Seven more, on oxygen-covered 3C-SiC, were 0.71 eV too low. Over all 15, the difference between two contacts was 0.51 eV off, which is worse than the 0.41 eV of predicting none, and had the right sign in only 12 of 23 pairs that differ by 0.2 eV or more. Most compounds, and interface energies, are unchecked. The calculated gaps are 0.11 to 0.14 eV under the measured ones in Hara's thesis (Kyoto University). So these values are this method's, and aren't known to be a real contact's.", "properties": {}}, "notes": ["with one cell, the barrier is that of the arrangement found, and another search could give a different one", "on this polar face the barrier is rough, as the potential's slope in the semiconductor's middle is followed in a straight line to the face", "every interface is clean and at 0 K; the search lets the outer 3 to 4 Å of each crystal mix, which for a reactive metal can take up most or all of the contact, as that may be only 11 Å thick", "the search is short and can miss the lowest arrangement, and the barriers have no image lowering or band bending", "the k-mesh is shifted to leave out the zone's centre, so states at a band's very edge aren't sampled; a negative barrier means that the Fermi level lies in the band, and its size is rough", "VASP supplied the band edges' small steps from the k-mesh to the true extrema, and the spin–orbit shift", "the search could add or remove outer atoms, so the element that meets the contact needn't be the one that usually ends this face"], "electron_barrier_eV": 0.95, "hole_barrier_eV": 1.96, "hse06_band_gap_eV": 2.91, "interface_energy_J_per_m2": 1.25, "interface_energy_with_no_reservoir_J_per_m2": 1.37, "values_are": "means over the cells", "cells_without_a_result": 0, "barrier_standard_error_eV": 0.27, "barrier_standard_error_is": "from the 0.27 eV by which such a contact's cells usually scatter", "chemical_potentials_against_the_elements_eV": {"Si": -0.36, "C": -0.36, "Sc": -0.81, "Pt": -1.61}, "cells": [{"contact_face": "(100)", "contact_strains_percent": [2.6, -2.8], "area_angstrom2": 73.8, "formula": "C81Pt20Sc39Si82", "electron_barrier_eV": 0.95, "hole_barrier_eV": 1.96, "interface_energy_J_per_m2": 1.25, "rough_electron_barrier_at_the_opposite_face_eV": 0.95, "k_mesh": [4, 4, 1], "largest_force_eV_per_angstrom": 0.082, "relaxation_settled": true, "thickest_mixed_layer_angstrom": 0.6, "contact_atoms": 59, "contact_atoms_over_3.6_angstrom_from_the_semiconductors": 36, "structure_from_the_learned_potential": {"lattice_angstrom": [[9.23, 0.0, 0.0], [-4.615, 7.993, 0.0], [4.638, -2.191, 39.01]], "species": ["Sc", "Sc", "Sc", "Sc", "Pt", "Pt", "Pt", "Pt", "Sc", "Sc", "Sc", "Sc", "Sc", "Sc", "Sc", "C", "C", "C", "C", "C", "C", "C", "C", "C", "Si", "Si", "Si", "Si", "Si", "Si", "Si", "Si", "Si", "C", "C", "C", "C", "C", "C", "C", "C", "C", "Si", "Si", "Si", "Si", "Si", "Si", "Si", "Si", "Si", "C", "C", "C", "C", "C", "C", "C", "C", "C", "Si", "Si", "Si", "Si", "Si", "Si", "Si", "Si", "Si", "C", "C", "C", "C", "C", "C", "C", "C", "C", "Si", "Si", "Si", "Si", "Si", "Si", "Si", "Si", "Si", "C", "C", "C", "C", "C", "C", "C", "C", "C", "Si", "Si", "Si", "Si", "Si", "Si", "Si", "Si", "Si", "C", "C", "C", "C", "C", "C", "C", "C", "C", "Si", "Si", "Si", "Si", "Si", "Si", "Si", "Si", "Si", "C", "C", "C", "C", "C", "C", "C", "C", "C", "Si", "Si", "Si", "Si", "Si", "Si", "Si", "Si", "Si", "C", "C", "C", "C", "C", "C", "C", "C", "C", "Si", "Si", "Si", "Si", "Si", "Si", "Si", "Si", "Si", "C", "C", "C", "C", "C", "C", "C", "C", "C", "Si", "Si", "Si", "Si", "Si", "Si", "Si", "Si", "Si", "Pt", "Pt", "Pt", "Pt", "Sc", "Sc", "Sc", "Sc", "Si", "Sc", "Sc", "Sc", "Sc", "Pt", "Pt", "Pt", "Pt", "Sc", "Sc", "Sc", "Sc", "Sc", "Sc", "Sc", "Sc", "Pt", "Pt", "Pt", "Pt", "Sc", "Sc", "Sc", "Sc", "Sc", "Sc", "Sc", "Sc", "Pt", "Pt", "Pt", "Pt", "Sc", "Sc", "Sc", "Sc"], "cartesian_positions_angstrom": [[-0.02, 6.314, -15.22], [4.591, 6.458, -15.162], [4.601, 1.557, -14.619], [0.002, 1.657, -14.573], [4.626, 4.23, -13.904], [6.931, 0.367, -13.699], [2.297, 0.341, -13.687], [-0.025, 4.303, -13.598], [-2.694, 5.56, -12.344], [2.822, 5.486, -12.228], [0.087, 7.28, -12.245], [7.652, 2.59, -12.054], [1.552, 2.598, -12.047], [-0.006, 0.011, -11.97], [4.619, 2.594, -11.851], [4.61, 6.236, -10.501], [3.064, 3.556, -10.478], [6.166, 3.548, -10.469], [-1.505, 6.236, -10.433], [1.507, 6.238, -10.429], [-0.001, 3.493, -10.408], [1.495, 0.91, -10.382], [7.732, 0.91, -10.378], [4.617, 0.851, -10.373], [-1.494, 4.452, -9.802], [1.488, 4.452, -9.795], [4.621, 4.482, -9.804], [-3.038, 7.127, -9.789], [3.034, 7.133, -9.775], [3.046, 1.715, -9.741], [6.182, 1.717, -9.732], [-0.006, 7.084, -9.667], [-0.001, 1.783, -9.656], [4.614, 4.444, -7.912], [-1.538, 4.436, -7.895], [1.537, 4.437, -7.892], [-3.082, 7.104, -7.89], [3.079, 7.103, -7.882], [3.072, 1.78, -7.865], [6.156, 1.78, -7.859], [-0.0, 7.101, -7.818], [-0.0, 1.776, -7.799], [-3.074, 5.328, -7.256], [3.074, 5.326, -7.254], [4.614, 2.671, -7.246], [-0.002, 5.313, -7.228], [4.615, 7.984, -7.225], [3.065, -0.001, -7.221], [1.54, 2.671, -7.219], [-1.541, 2.672, -7.218], [6.162, 0.0, -7.217], [-0.001, -0.006, -5.34], [7.687, 2.668, -5.337], [6.152, 5.327, -5.36], [-1.544, 7.994, -5.341], [1.541, 2.668, -5.338], [-0.001, 5.323, -5.344], [1.541, 7.994, -5.338], [4.613, 2.667, -5.355], [3.075, 5.327, -5.36], [3.078, 7.101, -4.715], [6.151, 1.779, -4.714], [4.614, 4.442, -4.722], [-3.079, 7.101, -4.715], [-0.0, 1.776, -4.716], [-1.541, 4.442, -4.714], [-0.001, 7.103, -4.716], [3.077, 1.779, -4.714], [1.54, 4.441, -4.714], [3.077, 7.105, -2.831], [6.153, 1.776, -2.831], [4.615, 4.441, -2.831], [-3.077, 7.105, -2.831], [0.0, 1.776, -2.831], [-1.538, 4.441, -2.831], [0.0, 7.105, -2.831], [3.077, 1.776, -2.831], [1.538, 4.441, -2.831], [1.538, 6.217, -2.204], [4.615, 0.888, -2.204], [3.077, 3.553, -2.204], [4.615, 6.217, -2.204], [7.692, 0.888, -2.204], [6.153, 3.553, -2.204], [-1.538, 6.217, -2.204], [1.538, 0.888, -2.204], [0.0, 3.553, -2.204], [1.538, 6.217, -0.317], [4.615, 0.888, -0.317], [3.077, 3.553, -0.317], [4.615, 6.217, -0.317], [7.692, 0.888, -0.317], [6.153, 3.553, -0.317], [-1.538, 6.217, -0.317], [1.538, 0.888, -0.317], [0.0, 3.553, -0.317], [0.0, 0.0, 0.314], [7.692, 2.664, 0.314], [6.153, 5.329, 0.314], [-1.538, 7.993, 0.314], [1.538, 2.664, 0.314], [0.0, 5.329, 0.314], [1.538, 7.993, 0.314], [4.615, 2.664, 0.314], [3.077, 5.329, 0.314], [0.0, 0.0, 2.206], [7.692, 2.664, 2.206], [6.153, 5.329, 2.206], [-1.538, 7.993, 2.206], [1.538, 2.664, 2.206], [0.0, 5.329, 2.206], [1.538, 7.993, 2.206], [4.615, 2.664, 2.206], [3.077, 5.329, 2.206], [1.538, 6.217, 2.831], [4.615, 0.888, 2.831], [3.077, 3.553, 2.831], [4.615, 6.217, 2.831], [7.692, 0.888, 2.831], [6.153, 3.553, 2.831], [-1.538, 6.217, 2.831], [1.538, 0.888, 2.831], [0.0, 3.553, 2.831], [1.536, 6.219, 4.729], [4.615, 0.892, 4.734], [3.07, 3.549, 4.716], [4.615, 6.223, 4.714], [7.699, 0.893, 4.725], [6.16, 3.549, 4.716], [-1.536, 6.219, 4.729], [1.531, 0.893, 4.725], [0.0, 3.548, 4.722], [3.076, 7.113, 5.342], [6.165, 1.774, 5.352], [4.615, 4.439, 5.304], [-3.076, 7.113, 5.343], [-0.0, 1.782, 5.37], [-1.531, 4.436, 5.346], [-0.0, 7.109, 5.361], [3.065, 1.774, 5.351], [1.531, 4.436, 5.347], [4.615, 4.433, 7.163], [-3.077, 7.115, 7.236], [3.076, 7.115, 7.236], [-1.528, 4.436, 7.242], [1.528, 4.436, 7.243], [-0.0, 7.113, 7.266], [3.058, 1.773, 7.254], [6.171, 1.773, 7.255], [-0.0, 1.79, 7.292], [3.089, 5.32, 7.784], [6.141, 5.32, 7.783], [4.615, 2.667, 7.795], [-4.615, 7.996, 7.878], [-0.0, 5.339, 7.889], [-1.541, 7.991, 7.896], [1.54, 7.991, 7.896], [-1.539, 2.678, 7.922], [1.539, 2.677, 7.922], [6.122, 5.301, 9.634], [3.106, 5.301, 9.636], [4.613, 2.654, 9.649], [-0.002, 5.356, 9.804], [4.613, 7.985, 9.789], [-1.548, 7.98, 9.84], [1.544, 7.98, 9.841], [-1.548, 2.692, 9.889], [1.543, 2.693, 9.889], [4.615, 4.4, 10.334], [-3.096, 7.025, 10.363], [3.093, 7.025, 10.364], [3.127, 1.783, 10.407], [6.1, 1.784, 10.409], [-1.577, 4.532, 10.419], [1.573, 4.533, 10.419], [-0.001, 1.763, 10.514], [-0.0, 7.097, 10.554], [4.611, 2.198, 12.436], [-2.652, 5.614, 12.418], [2.647, 5.618, 12.418], [-0.002, 1.277, 12.822], [2.046, 2.987, 12.916], [7.178, 2.985, 12.922], [1.655, 7.988, 12.901], [-1.652, 7.988, 12.895], [4.62, 6.968, 13.025], [0.0, 5.307, 13.38], [4.612, 4.518, 14.014], [4.614, 1.836, 15.073], [0.002, 2.215, 15.242], [-0.002, 7.267, 15.216], [4.605, 7.563, 15.372], [2.382, 3.479, 15.645], [6.847, 3.479, 15.648], [2.371, 6.167, 15.761], [-2.377, 6.168, 15.759], [2.276, 1.267, 17.11], [6.965, 1.261, 17.102], [4.616, 4.197, 17.26], [0.005, 4.355, 17.245], [0.001, 7.351, 17.956], [4.615, 7.342, 18.062], [4.616, 1.962, 18.678], [0.007, 2.039, 18.688], [2.288, 5.95, 18.593], [-2.293, 5.951, 18.59], [2.303, 3.354, 19.411], [6.937, 3.351, 19.395], [2.328, 0.095, 20.242], [6.907, 0.094, 20.244], [4.628, 5.23, 20.435], [0.007, 5.265, 20.422], [4.621, 2.068, 21.381], [0.005, 2.085, 21.452], [0.004, 7.434, 21.838], [4.62, 7.427, 21.777], [2.33, 3.5, 22.043], [6.899, 3.504, 22.022], [2.317, 6.106, 22.672], [-2.301, 6.106, 22.667], [2.344, 1.494, 23.771], [6.921, 1.529, 23.788]]}, "structure_relaxed_in_r2scan": {"lattice_angstrom": [[9.23, 0.0, 0.0], [-4.615, 7.993, 0.0], [4.637, -2.217, 39.044]], "species": ["Sc", "Sc", "Sc", "Sc", "Pt", "Pt", "Pt", "Pt", "Sc", "Sc", "Sc", "Sc", "Sc", "Sc", "Sc", "C", "C", "C", "C", "C", "C", "C", "C", "C", "Si", "Si", "Si", "Si", "Si", "Si", "Si", "Si", "Si", "C", "C", "C", "C", "C", "C", "C", "C", "C", "Si", "Si", "Si", "Si", "Si", "Si", "Si", "Si", "Si", "C", "C", "C", "C", "C", "C", "C", "C", "C", "Si", "Si", "Si", "Si", "Si", "Si", "Si", "Si", "Si", "C", "C", "C", "C", "C", "C", "C", "C", "C", "Si", "Si", "Si", "Si", "Si", "Si", "Si", "Si", "Si", "C", "C", "C", "C", "C", "C", "C", "C", "C", "Si", "Si", "Si", "Si", "Si", "Si", "Si", "Si", "Si", "C", "C", "C", "C", "C", "C", "C", "C", "C", "Si", "Si", "Si", "Si", "Si", "Si", "Si", "Si", "Si", "C", "C", "C", "C", "C", "C", "C", "C", "C", "Si", "Si", "Si", "Si", "Si", "Si", "Si", "Si", "Si", "C", "C", "C", "C", "C", "C", "C", "C", "C", "Si", "Si", "Si", "Si", "Si", "Si", "Si", "Si", "Si", "C", "C", "C", "C", "C", "C", "C", "C", "C", "Si", "Si", "Si", "Si", "Si", "Si", "Si", "Si", "Si", "Pt", "Pt", "Pt", "Pt", "Sc", "Sc", "Sc", "Sc", "Si", "Sc", "Sc", "Sc", "Sc", "Pt", "Pt", "Pt", "Pt", "Sc", "Sc", "Sc", "Sc", "Sc", "Sc", "Sc", "Sc", "Pt", "Pt", "Pt", "Pt", "Sc", "Sc", "Sc", "Sc", "Sc", "Sc", "Sc", "Sc", "Pt", "Pt", "Pt", "Pt", "Sc", "Sc", "Sc", "Sc"], "cartesian_positions_angstrom": [[-0.029, 6.29, -15.236], [4.632, 6.453, -15.174], [4.61, 1.556, -14.607], [-0.002, 1.618, -14.548], [4.619, 4.191, -13.97], [6.936, 0.235, -13.707], [2.307, 0.205, -13.727], [0.014, 4.392, -13.517], [-2.702, 5.54, -12.376], [2.756, 5.508, -12.336], [0.046, 7.246, -12.271], [7.638, 2.535, -12.14], [1.58, 2.533, -12.126], [-0.006, 0.005, -11.955], [4.619, 2.636, -11.828], [4.613, 6.242, -10.479], [3.065, 3.556, -10.467], [6.167, 3.553, -10.462], [-1.515, 6.237, -10.436], [1.516, 6.239, -10.433], [0.001, 3.507, -10.433], [1.505, 0.906, -10.381], [7.727, 0.908, -10.378], [4.618, 0.87, -10.373], [-1.492, 4.454, -9.813], [1.49, 4.455, -9.811], [4.617, 4.493, -9.801], [-3.035, 7.123, -9.778], [3.034, 7.126, -9.773], [3.049, 1.724, -9.738], [6.183, 1.726, -9.735], [-0.003, 7.093, -9.689], [-0.0, 1.794, -9.69], [4.614, 4.445, -7.905], [-1.536, 4.439, -7.895], [1.536, 4.439, -7.895], [-3.08, 7.106, -7.879], [3.078, 7.107, -7.876], [3.072, 1.783, -7.86], [6.158, 1.782, -7.858], [-0.001, 7.103, -7.831], [0.0, 1.78, -7.818], [-3.072, 5.329, -7.257], [3.072, 5.329, -7.256], [4.615, 2.671, -7.248], [-0.001, 5.318, -7.236], [4.615, 7.99, -7.231], [3.069, 0.001, -7.226], [1.538, 2.675, -7.226], [-1.539, 2.675, -7.226], [6.159, 0.002, -7.225], [-0.001, -0.002, -5.341], [7.69, 2.669, -5.338], [6.153, 5.329, -5.356], [-1.542, 7.996, -5.339], [1.539, 2.67, -5.338], [-0.001, 5.325, -5.344], [1.54, 7.995, -5.339], [4.614, 2.668, -5.352], [3.076, 5.329, -5.356], [3.078, 7.104, -4.718], [6.153, 1.78, -4.717], [4.615, 4.443, -4.722], [-3.079, 7.104, -4.718], [-0.0, 1.777, -4.718], [-1.541, 4.442, -4.717], [-0.001, 7.104, -4.718], [3.076, 1.781, -4.717], [1.54, 4.442, -4.716], [3.077, 7.105, -2.831], [6.153, 1.776, -2.831], [4.615, 4.441, -2.831], [-3.077, 7.105, -2.831], [0.0, 1.776, -2.831], [-1.538, 4.441, -2.831], [0.0, 7.105, -2.831], [3.077, 1.776, -2.831], [1.538, 4.441, -2.831], [1.538, 6.217, -2.204], [4.615, 0.888, -2.204], [3.077, 3.553, -2.204], [4.615, 6.217, -2.204], [7.692, 0.888, -2.204], [6.153, 3.553, -2.204], [-1.538, 6.217, -2.204], [1.538, 0.888, -2.204], [0.0, 3.553, -2.204], [1.538, 6.217, -0.317], [4.615, 0.888, -0.317], [3.077, 3.553, -0.317], [4.615, 6.217, -0.317], [7.692, 0.888, -0.317], [6.153, 3.553, -0.317], [-1.538, 6.217, -0.317], [1.538, 0.888, -0.317], [0.0, 3.553, -0.317], [0.0, 0.0, 0.314], [7.692, 2.664, 0.314], [6.153, 5.329, 0.314], [-1.538, 7.993, 0.314], [1.538, 2.664, 0.314], [0.0, 5.329, 0.314], [1.538, 7.993, 0.314], [4.615, 2.664, 0.314], [3.077, 5.329, 0.314], [0.0, 0.0, 2.206], [7.692, 2.664, 2.206], [6.153, 5.329, 2.206], [-1.538, 7.993, 2.206], [1.538, 2.664, 2.206], [0.0, 5.329, 2.206], [1.538, 7.993, 2.206], [4.615, 2.664, 2.206], [3.077, 5.329, 2.206], [1.538, 6.217, 2.831], [4.615, 0.888, 2.831], [3.077, 3.553, 2.831], [4.615, 6.217, 2.831], [7.692, 0.888, 2.831], [6.153, 3.553, 2.831], [-1.538, 6.217, 2.831], [1.538, 0.888, 2.831], [0.0, 3.553, 2.831], [1.537, 6.22, 4.725], [4.615, 0.895, 4.73], [3.07, 3.551, 4.713], [4.615, 6.225, 4.711], [7.698, 0.894, 4.723], [6.16, 3.551, 4.713], [-1.537, 6.22, 4.725], [1.532, 0.894, 4.723], [-0.0, 3.551, 4.721], [3.077, 7.115, 5.342], [6.164, 1.778, 5.35], [4.615, 4.442, 5.306], [-3.078, 7.114, 5.343], [-0.0, 1.784, 5.371], [-1.533, 4.439, 5.346], [-0.0, 7.112, 5.356], [3.065, 1.778, 5.351], [1.532, 4.439, 5.346], [4.614, 4.437, 7.16], [-3.078, 7.119, 7.229], [3.077, 7.12, 7.227], [-1.53, 4.443, 7.238], [1.528, 4.443, 7.238], [-0.0, 7.119, 7.257], [3.059, 1.779, 7.249], [6.17, 1.78, 7.248], [-0.0, 1.791, 7.294], [3.089, 5.327, 7.788], [6.138, 5.326, 7.792], [4.615, 2.672, 7.804], [-4.616, 7.994, 7.89], [-0.002, 5.346, 7.886], [-1.544, 7.996, 7.892], [1.542, 7.997, 7.891], [-1.541, 2.686, 7.924], [1.54, 2.686, 7.924], [6.119, 5.312, 9.641], [3.106, 5.314, 9.637], [4.615, 2.666, 9.657], [-0.004, 5.364, 9.79], [4.614, 7.989, 9.801], [-1.55, 7.989, 9.816], [1.548, 7.992, 9.813], [-1.543, 2.702, 9.883], [1.542, 2.702, 9.886], [4.611, 4.413, 10.35], [-3.091, 7.041, 10.38], [3.088, 7.042, 10.375], [3.126, 1.784, 10.41], [6.106, 1.786, 10.413], [-1.575, 4.543, 10.418], [1.57, 4.546, 10.412], [-0.001, 1.774, 10.533], [0.001, 7.114, 10.521], [4.621, 2.188, 12.456], [-2.668, 5.611, 12.449], [2.672, 5.614, 12.437], [0.004, 1.268, 12.852], [2.057, 3.008, 12.897], [7.178, 3.003, 12.936], [1.645, 8.001, 12.889], [-1.639, 8.001, 12.881], [4.615, 6.955, 13.086], [0.001, 5.361, 13.355], [4.602, 4.46, 14.011], [4.61, 1.822, 15.142], [0.032, 2.307, 15.229], [0.002, 7.274, 15.168], [4.603, 7.659, 15.386], [2.41, 3.482, 15.696], [6.855, 3.484, 15.669], [2.379, 6.152, 15.706], [-2.393, 6.154, 15.695], [2.242, 1.221, 17.106], [6.987, 1.225, 17.068], [4.627, 4.164, 17.322], [-0.004, 4.318, 17.314], [-0.009, 7.309, 17.93], [4.608, 7.273, 18.062], [4.616, 1.908, 18.662], [-0.005, 1.954, 18.729], [2.277, 5.863, 18.564], [-2.298, 5.86, 18.562], [2.298, 3.29, 19.414], [6.929, 3.278, 19.407], [2.319, -0.002, 20.233], [6.906, -0.012, 20.214], [4.636, 5.21, 20.473], [-0.01, 5.25, 20.447], [4.62, 2.051, 21.336], [-0.0, 2.066, 21.468], [0.005, 7.419, 21.873], [4.629, 7.406, 21.805], [2.349, 3.514, 22.04], [6.883, 3.526, 22.033], [2.324, 6.112, 22.698], [-2.289, 6.102, 22.718], [2.376, 1.542, 23.776], [6.872, 1.587, 23.808]]}}], "notes_on_the_results": {"notes": ["the search could add or remove atoms at the chemical potentials given, as if from a reservoir, and the interface energy includes what that gained; had the two crystals been their only source, with pure elements left over, the same cells would give 1.37 J/m², or less if those elements reacted in turn"]}, "run_times": ["structure search with the learned potential PET-MAD (222 atoms): 962 s on 16 vCPUs (AMD EPYC).", "r²SCAN relaxation in our DFT code (222 atoms): 637 s on 16 vCPUs (Intel Xeon).", "r²SCAN single point in our DFT code (222 atoms): 2,708 s on 16 vCPUs (Intel Xeon)."]}